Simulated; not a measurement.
{"defect": "a vacancy of O", "passivant": "N", "place": "0.9 Å into the amorphous SiO₂ from interface 1, the Si face, (0001), of 4H-SiC under nitrided SiO₂", "stack": "nitrided SiO₂ on the polar faces of 4H-SiC", "series": ["the passivants of one O vacancy (at O268, a vacancy of O) in a stack of nitrided SiO₂ on the polar faces of 4H-SiC, by the passivant"], "model": "The clean cell has 283 atoms and is 11.1 × 11.1 Å in the plane. It repeats 15 Å of 4H-SiC and 12 Å of amorphous SiO₂, with no vacuum. In the plane the 4H-SiC has r²SCAN's lattice constant (a = 3.078 Å). The film is one small, fully bonded network of about 2.3 g/cm³, which stands in for the glass. It has five N atoms near interface 1, but its band edges and permittivity are taken as the pure oxide's. Interface 1 has six Si–O and five Si–N bonds to the film, with one C adatom on three Si. Interface 2 has three C–Si and three C–O bonds to the film, with eight threefold N atoms in place of C. The cell is one of 48 networks that were annealed by switching bonds under a model of springs, with three H atoms on chosen sorts of site. The learned potential PET-MAD relaxed the lowest, and r²SCAN chose among eight for a low energy, a clean gap, a small field in the channel and a usual density. The cell was aged until 47 anneals and pushes with PET-MAD proposed nothing that r²SCAN put 0.01 eV lower. r²SCAN then relaxed its atoms and its period. A real interface has many local structures, and this is only one.", "method": "Plane-wave PAW DFT in our DFT code, with waves that fade out about a cutoff of 510 eV and end at 561, the one k-point (¼, ¼, ¼) and 0.01 eV of Gaussian smearing. The meta-GGA r²SCAN and the screened hybrid HSE06 each relaxed all the atoms, at a fixed lattice. The learned potential PET-MAD, which knows no charge, relaxed 48 starts of the bare defect and 48 with the passivant, and proposed their forms. Rough neutral single points, and then the relaxed states' orbitals, suggested which charges could be stable with the Fermi level between about -1.6 and 4.7 eV on HSE06's scale below. No charge past ±4 was tried, nor past ±2 in a cell that differs from the clean one only by an O atom or an added H. r²SCAN relaxed the likeliest forms, and any that were built by rule, with the charge +2, +1 or 0 when bare and +1, 0 or −1 with the passivant. In each charge that the bare defect or the passivated one held, it also relaxed any new form among the lowest two that another learned potential found from those forms and 32 or more distortions. For the bare and the passivated defect that search had two rounds, whose starts and forms are counted together, repeats included. The second had more and other distortions, and handed up to twice as many forms to r²SCAN. HSE06 relaxed the lowest of them, and further starts. Each charge's lowest state was then solved again with a free spin and a search for lower electronic states. A charge counts only if it stays at the defect, and its periodic images are removed by this study's own solution of Komsa and Pasquarello's model for layered dielectrics. The single points are only of the charges that HSE06 holds. So small a cell can't show a shallow level. A layer's band edges are calculated apart, in the same functional on a k-mesh, and lined up by the potential at its inner atoms. They are the bulk material's, and lack a thin layer's confinement, though a monolayer's are those of the lone sheet. A crystal's have r²SCAN's shift from spin–orbit coupling, which nothing else has, and a glass's lie in the tails of its bands. No energy has vibrations or temperature.", "known_errors": "Against 10 measured activation energies of H₂'s reaction with dangling bonds and of the H's loss, with zero-point terms, HSE06 was 0.35 eV off on average (16% of their size). That missed our marks, but beat predicting no change between like cases. The others' mean misses were: HISS 0.36 eV (17%), r²SCAN 0.39 eV (18%). At the Si and Ge of a channel, its barriers counted from H₂ in the gas were on average 0.33 eV too low (21%), and its energies to free an H atom 0.48 eV too high (18%). Some of the measured barriers count from H₂ dissolved in the oxide, which could move that first error by 0.1 eV (6%) either way. Those are all in Si, SiGe, SiC or SiO₂, and no other material's, passivant's or step's energy was checked. r²SCAN's anharmonic X–H stretches were on average 2.6% from 12 measured ones, some of them on free surfaces. That failed our check, as it did no better between like cases than predicting no change. Against 10 measured levels of dangling bonds at Si and SiC under SiO₂, HSE06 was 0.58 eV off on average (28% of the gap). That failed our check, as it did no better between like cases than predicting no change. On Si its +1/0 levels were on average 0.31 eV too low (28%), and its 0/−1 levels 0.13 eV too high (12%). On SiC those of a C adatom over a second-layer C, which may not be the measured centre, were 2.01 eV too high (62%). On the hollow site, which was tried afterwards, its +1/0 level was 0.43 eV too low (13%), and its 0/−1 level 0.92 eV too high (28%). Against 46 measured levels of main-group defects in bulk crystals, placed in the middle of such stacks' channels, HSE06 gave a value for 43, and was 0.13 eV off on average (7% of the gap). That missed our marks, but beat predicting no change between like cases. Against 24 measured levels of transition metals placed likewise, HSE06 was 0.18 eV off on average (13% of the gap). That passed our check. Against 9 measured levels in insulators, which are less surely assigned, HSE06 gave a value for 7, and was 0.54 eV off on average (8% of the insulator's calculated gap), mostly too low. That missed our marks, but beat predicting no change between like cases. Against 36 measured valence offsets at insulators, HSE06 was 0.73 eV off on average (36% of their size), mostly too low. That missed our marks, but beat predicting no change between like cases. HSE06's isotropic hyperfine couplings were a median of 22% from 9 measured ones. That missed our marks, but beat predicting no change between like cases. A 4×4 k-mesh moved r²SCAN's formation energies of seven defects by up to 0.03 eV (about 1%) in a stack on Si that is 12 Å wide, and a Si vacancy's by 0.18 eV (about 5%) in one of 11 Å. The search for forms had one round unless the method says two, and it can miss a lower one, above all in a glass. After one round, a harder search put some charge over 0.1 eV lower in r²SCAN in 18 of 70 random defects, by 0.55 eV on average (19% of those formation energies) and up to 1.3. After two, a third round did so in 8 of 50 others, by 0.47 eV on average (23% of those formation energies) and up to 1.0. A state with fewer than two unpaired electrons had our DFT code's light search for lower electronic states, and its standard one lowered none of 180 such states. In 139 defects, VASP's r²SCAN levels on the same structures differed by 0.02 eV on average (0.8% of the first layer's HSE06 gap). In 73 cases drawn at random, a wider search from another seed found a passivated form over 0.1 eV lower in r²SCAN for 21, by up to 3.44 eV (74% of its binding energy). In 69 cases, VASP's r²SCAN binding energy on the same structures differed by 0.03 eV on average (0.5%).", "notes": ["Bare: The defect may have further levels in its own layer's wider gap, since a charge whose orbital lies in the bands of 4H-SiC can't be kept on it here.", "With the passivant: In HSE06's charge +1 the defect's rebonding has left Si144 short of a bond, about 4 Å away and 3.4 Å into the 4H-SiC from interface 1, the Si face, (0001), of 4H-SiC under nitrided SiO₂. A carrier on such an atom counts as staying at the defect, but the place given and the model of the images don't follow it there. ", "With the passivant: The defect may have further levels in its own layer's wider gap, since a charge whose orbital lies in the bands of 4H-SiC can't be kept on it here."], "conventions": "Edges, levels and orbitals count from each functional's own valence edge of 4H-SiC, where that layer comes nearest to the bare defect. A built-in field makes that edge vary with depth, which moves any energy that changes the charge. A binding energy is what it takes to remove the passivant, and a reaction energy is negative where passivation gives energy off. An energy at an edge or at mid-gap has the Fermi level there in 4H-SiC, and each defect in its lowest held charge. Atoms keep their numbers in the clean stack, added ones follow those, and z runs across the layers. Each near atom is at its periodic image nearest the defect, so a bond may cross the cell's edge. An IAO charge is an atom's charge in our DFT code's intrinsic atomic orbitals.", "band_edges_eV": {"HSE06": {"4H-SiC": {"valence": 0.0, "conduction": 3.13}, "amorphous SiO₂": {"valence": -2.55, "conduction": 4.92}}, "HISS": {"4H-SiC": {"valence": 0.0, "conduction": 3.67}, "amorphous SiO₂": {"valence": -2.93, "conduction": 5.61}}, "TASK": {"4H-SiC": {"valence": 0.0, "conduction": 2.96}, "amorphous SiO₂": {"valence": -2.39, "conduction": 6.11}}, "r²SCAN": {"4H-SiC": {"valence": 0.0, "conduction": 2.6}, "amorphous SiO₂": {"valence": -2.12, "conduction": 4.25}}, "G₀W₀ from HSE06, in the bulk crystal, on HSE06's scale, with no like correction to the defect's levels": {"known_error": "G₀W₀'s edges aren't shown to be better than the hybrids'. It has no vertex terms or vibrations, its gap of Si is 1.41 eV, or 26% over the 1.12 measured at room temperature, and a start from r²SCAN made seven crystals' gaps 6 to 15% narrower.", "4H-SiC": {"valence": -0.68, "conduction": 3.01}}}, "binding_energy_eV": {"against a free N atom": {"with both in charge +1": {"HSE06": 5.04, "HISS": 4.96, "r²SCAN": 4.98}, "with both in charge 0": {"HSE06": 5.04, "HISS": 5.13, "r²SCAN": 5.21}, "at the valence edge": {"HSE06": 4.58, "HISS": 4.16, "r²SCAN": 5.21}, "at mid-gap": {"HSE06": 5.26, "HISS": 5.19, "r²SCAN": 5.56}, "at the conduction edge": {"HSE06": 6.82, "HISS": 7.02, "r²SCAN": 6.86}}}, "reaction_energy_at_mid-gap_eV": {"exchanging atoms with N₂ molecules": {"HSE06": -0.35, "HISS": -0.5, "r²SCAN": -0.77}, "from NH₃, giving off 3/2 H₂": {"HSE06": 0.76, "HISS": 0.73, "r²SCAN": 0.22}}, "effect on the gap of 4H-SiC": {"bare, it has a deep level in the gap; with the passivant, it has a deep level in the gap": ["HSE06", "HISS"], "bare, it is neutral across the gap; with the passivant, it has a deep level in the gap": ["TASK", "r²SCAN"]}, "lowest_held_charges_as_the_Fermi_level_rises_through_that_gap": {"bare": {"HSE06": ["+2", "0"], "HISS": ["+2", "0"], "TASK": ["0"], "r²SCAN": ["0"]}, "passivated": {"HSE06": ["+1", "0", "−1"], "HISS": ["+1", "0", "−1"], "TASK": ["0", "−1"], "r²SCAN": ["0", "−1"]}}, "charge_transition_levels_eV": {"bare": {"+2/+1, which are never the lowest together in HSE06": {"HSE06": 0.46, "HISS": 0.8, "TASK": -0.06, "r²SCAN": 0.01}, "+2/0": {"HSE06": 0.25, "HISS": 0.57, "TASK": -0.24, "r²SCAN": -0.13}, "+1/0, which are never the lowest together in HSE06": {"HSE06": 0.03, "HISS": 0.34, "TASK": -0.41, "r²SCAN": -0.26}}, "passivated": {"+1/0": {"HSE06": 0.04, "HISS": 0.18, "TASK": -0.65, "r²SCAN": -0.49}, "0/−1": {"HSE06": 1.35, "HISS": 1.78, "TASK": 0.8, "r²SCAN": 0.95}}}, "agreement_of_the_functionals": {"spread_of_the_binding_energy_at_mid-gap": "0.37 eV, or 7% of HSE06's binding energy", "all_give_the_reaction_with_the_elements_one_sign": true}, "bare_at_mid-gap_in_HSE06": [{"charge": "0", "net_spin_moment_mu_B": 0, "atoms": [{"atom": "Si199", "bonds_angstrom": {"O266": 1.612, "O251": 1.662, "N188": 1.749, "Si175": 2.449}, "bond_angles_degrees": [94.5, 98.9, 103.6, 109.7, 111.4, 136.8], "iao_charge": 1.33, "iao_charge_in_the_clean_stack": 1.74}, {"atom": "Si175", "bonds_angstrom": {"C159": 1.891, "C160": 1.903, "C157": 1.904, "Si199": 2.449}, "bond_angles_degrees": [92.0, 95.1, 103.2, 108.6, 112.3, 144.2], "iao_charge": 0.7, "iao_charge_in_the_clean_stack": 1.27}], "distances_across_the_defect_angstrom": {"Si199–Si175": 2.45}, "new_bonds_angstrom": {"Si175–Si199": 2.45}, "largest_move_of_a_host_atom_angstrom": {"within 5 Å": 0.31, "beyond": 0.21}, "included_correction_for_periodic_images_eV": 0.0}], "passivated_in_HSE06": [{"charge": "+1", "net_spin_moment_mu_B": 0, "atoms": [{"atom": "N284", "bonds_angstrom": {"C159": 1.572, "Si175": 1.677, "Si199": 1.748}, "bond_angles_degrees": [74.1, 115.9, 124.6], "iao_charge": -0.81}, {"atom": "Si144", "bonds_angstrom": {"C133": 1.826, "C126": 1.832, "C121": 1.843}, "bond_angles_degrees": [113.6, 114.3, 115.0], "iao_charge": 1.09, "iao_charge_in_the_clean_stack": 1.07}, {"atom": "C159", "bonds_angstrom": {"N284": 1.572, "Si180": 1.894, "Si166": 1.914, "Si175": 1.959}, "bond_angles_degrees": [55.4, 100.9, 110.4, 116.1, 116.4, 127.4], "iao_charge": -0.67, "iao_charge_in_the_clean_stack": -1.07}], "new_bonds_angstrom": {"C159–N284": 1.57, "Si175–N284": 1.68, "Si199–N284": 1.75}, "broken_bonds_angstrom": {"Si144–C159": 2.73}, "largest_move_of_a_host_atom_angstrom": {"within 5 Å": 0.67, "beyond": 0.09}, "included_correction_for_periodic_images_eV": 0.03}, {"charge": "0", "net_spin_moment_mu_B": 1, "atoms": [{"atom": "N284", "bonds_angstrom": {"Si199": 1.719, "Si175": 1.724}, "bond_angles_degrees": [114.3], "iao_charge": -0.77}], "new_bonds_angstrom": {"Si175–N284": 1.72, "Si199–N284": 1.72}, "largest_move_of_a_host_atom_angstrom": {"within 5 Å": 0.15, "beyond": 0.1}, "hirshfeld_spins": {"N284": 0.72}, "hyperfine_couplings_MHz": [{"atom": "N284", "isotope": "N-14", "isotropic": 21.9, "principal_values": [-17.0, -16.3, 98.9]}, {"atom": "Si175", "isotope": "Si-29", "isotropic": 36.6, "principal_values": [35.4, 35.7, 38.7]}, {"atom": "Si199", "isotope": "Si-29", "isotropic": 34.4, "principal_values": [33.8, 33.9, 35.4]}, {"atom": "C159", "isotope": "C-13", "isotropic": 20.1, "principal_values": [14.6, 14.8, 30.9]}], "localised_orbitals": [{"eV": 1.83, "spin": "down", "filling": 0.0, "share_on_the_near_atoms": 0.94, "largest_shares": {"N284": 0.68}}], "included_correction_for_periodic_images_eV": 0.0}, {"charge": "−1", "net_spin_moment_mu_B": 0, "atoms": [{"atom": "N284", "bonds_angstrom": {"Si199": 1.634, "Si175": 1.642}, "bond_angles_degrees": [111.3], "iao_charge": -1.18}], "new_bonds_angstrom": {"Si175–N284": 1.64, "Si199–N284": 1.63}, "largest_move_of_a_host_atom_angstrom": {"within 5 Å": 0.17, "beyond": 0.12}, "localised_orbitals": [{"eV": 0.39, "spin": "both", "filling": 1.0, "share_on_the_near_atoms": 0.84, "largest_shares": {"N284": 0.49}}, {"eV": 1.01, "spin": "both", "filling": 1.0, "share_on_the_near_atoms": 0.92, "largest_shares": {"N284": 0.62}}], "included_correction_for_periodic_images_eV": 0.12, "near_atoms_angstrom": {"N284": [-0.01, 0.08, 0.03], "Si199": [-0.48, -1.4, 0.56], "Si175": [-0.04, 0.16, -1.61], "O251": [0.52, -2.61, -0.04], "O266": [-0.57, -1.52, 2.16], "N188": [-2.15, -1.82, 0.06], "C159": [1.27, -1.05, -2.3], "C157": [-1.77, -0.33, -2.32], "C160": [0.45, 1.84, -2.3], "N187": [-3.12, 0.88, 0.12], "Si180": [0.77, -2.74, -1.66], "O232": [-0.51, 3.26, -0.1], "Si169": [-2.19, -2.04, -1.67], "Si166": [2.98, -0.38, -1.73], "Si220": [-3.38, -0.77, 0.65], "Si170": [-3.03, 0.9, -1.64], "C181": [3.38, 1.08, -0.45]}}], "higher_forms_with_the_passivant": {"charge +1": {"r²SCAN": [{"eV_higher": 0.28, "net_spin_moment_mu_B": 0, "new_bonds_angstrom": {"Si175–N284": 1.68, "Si199–N284": 1.69}}, {"eV_higher": 0.64, "net_spin_moment_mu_B": 0, "new_bonds_angstrom": {"C157–N284": 1.68, "Si175–N284": 1.64, "Si199–N284": 1.76}}]}, "charge 0": {"r²SCAN": [{"eV_higher": 2.18, "net_spin_moment_mu_B": 1, "new_bonds_angstrom": {"C159–N284": 1.62, "Si175–N284": 1.71, "Si199–N284": 1.73}, "broken_bonds_angstrom": {"Si144–C159": 2.92}}]}}, "run_times": ["r²SCAN relaxation in our DFT code, 14 runs (282 to 283 atoms): 42 to 236 s each on 16 vCPUs (AMD EPYC).", "search of the defect's forms with the learned potential PET-MAD, 4 runs (282 to 283 atoms): 271 to 439 s each on 16 vCPUs (AMD EPYC, Intel Xeon).", "r²SCAN single point with a search for lower states in our DFT code, 4 runs (282 to 283 atoms): 93 to 158 s each on 16 vCPUs (AMD EPYC).", "r²SCAN rough single points on the proposed forms in our DFT code, 6 runs (282 to 283 atoms): 26 to 224 s each on 16 vCPUs (AMD EPYC, AMD EPYC 9755, Intel Xeon, Intel Xeon 6975P-C).", "relaxations with a learned potential, and not DFT, 12 runs (282 to 283 atoms): 3 to 16 s each on one shared H100.", "HSE06 relaxation in our DFT code, 4 runs (282 to 283 atoms): 179 to 448 s each on 16 vCPUs (AMD EPYC).", "HSE06 single point with a search for lower states in our DFT code, 4 runs (283 atoms): 31 to 44 s each on one H100.", "HSE06 single point with a search for lower states in our DFT code, 3 runs (282 atoms): 439 to 588 s each on 32 vCPUs (AMD EPYC).", "HISS single point with a search for lower states in our DFT code, 4 runs (282 to 283 atoms): 47 to 61 s each on one H200.", "TASK single point with a search for lower states in our DFT code, 4 runs (282 to 283 atoms): 86 to 138 s each on 16 vCPUs (AMD EPYC).", "r²SCAN relaxation in our DFT code, 13 runs (283 atoms): 10 to 25 s each on one H100.", "r²SCAN single point with a search for lower states in our DFT code, 3 runs (283 atoms): 11 to 26 s each on one H100.", "HSE06 relaxation in our DFT code, 3 runs (283 atoms): 16 to 27 s each on one H100.", "HISS single point with a search for lower states in our DFT code, 3 runs (283 atoms): 54 to 66 s each on one H100.", "TASK single point with a search for lower states in our DFT code, 3 runs (283 atoms): 11 to 14 s each on one H100."]}